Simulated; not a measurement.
{"formula": "VWCr", "space_group": "I4mm", "property": "Bader charges", "method": {"name": "r²SCAN, with Bader's analysis of the density", "program": "our DFT code", "known_error": "In our tests on over 100 crystals, our DFT code's and VASP's mean charges of an element differed by 0.01 e in the median, and by about 0.3 e at most, in perchlorates, where our DFT code's match a calculation with all the electrons."}, "notes": ["A Bader charge is not an oxidation state: in a salt it's usually smaller, and in an alloy it also counts how the atoms share the space.", "Our own script averages the atoms' charges, and gives any maximum of the density on a bond between two like atoms of a non-metal or metalloid to those atoms.", "Electrons between the atoms, as in an electride, count as an atom's unless the density has a maximum there.", "The values leave out spin–orbit coupling.", "The remaining notes are on the crystal's structure and ground state.", "r²SCAN puts the magnetic metals Cr, Fe and Co too low in energy beside many of their compounds, so one that has been made can seem unstable, most of all where that element is among its competing phases."], "values": {"mean_charges_e": {"V": 0.68, "W": -0.64, "Cr": -0.04}, "mean_basin_volumes_Å3": {"V": 10.5, "W": 17.9, "Cr": 12.0}}, "structure": {"cell": {"a": 2.993, "c": 9.007}, "sites": [["V", "2a", 0, 0, 0], ["W", "2a", 0, 0, 0.3229], ["Cr", "2a", 0, 0, 0.6581]], "relaxed_in": "r²SCAN", "starting_structure": "a calculated one from the Alexandria database"}, "ground_state": {"method": "r²SCAN", "program": "our DFT code", "energy_above_hull_meV_per_atom": 73, "magnetic_order": "none"}, "run_times": {"this_property": ["Our DFT code, r²SCAN single point with Bader charges (3 atoms, 6,561 k-points): 25 s on 4 vCPUs (AMD EPYC)."]}}